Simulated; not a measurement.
{"formula": "CaRuSn2", "space_group": "Cmcm", "property": "orbital make-up of the electronic states", "method": {"name": "r²SCAN, with Löwdin's projections of the states", "program": "our DFT code", "known_error": "In our tests on 61 crystals, our DFT code and VASP agreed within 0.05 eV on a centre and 1 point on a share nine times in ten, but another choice of orbitals often changes a share by 10 to 60% of itself, and typically moves a centre by 0.1 eV, or by 0.3 for an early metal's d and 0.7 for a metal's p."}, "notes": ["Our DFT code projects the states on free atoms' orbitals, made orthogonal by Löwdin's method, and our own script averages over energy, so counts and shares are approximate.", "A shell's centre is the mean energy of the middle 80% of its filled states, over all its element's atoms, and its marks are the means around their 10% and 90% points. Its count includes its share of the bonds, so a formally empty shell has one too.", "Energies are from the Fermi level, and states are counted down to −12 eV, or −17 for Sn 5s and Sn 5p. A shell may have gaps between its marks, so its centre is a mean and needn't be a level. Weight in a distant band can pull a mark far out, and the centre too.", "Densities of states are of both spins, and are converged to about 5%, except beside narrow peaks and in dips. Those at the Fermi level are averaged over about 0.1 eV, so beside a steep edge they take in its tail.", "The rest of the states lies in shells that aren't named, such as most elements' outer s, or in no orbital, as between the atoms. Most metals' empty p shells aren't projected on, so their neighbours' counts and shares take in part of that weight.", "The empty d shell of Ca is projected on for the shares, and not for the counts.", "The d shell of Ca is wide enough to take in part of the neighbours' states, so its weight at the Fermi level can be too high.", "These states are calculated without spin–orbit coupling, which would split Sn 5p."], "values": {"filled_shells": {"Ru 4d": {"electrons_per_atom": 7.7, "centre_eV": -1.81, "lower_mark_eV": -4.0, "upper_mark_eV": -0.6}, "Sn 5s": {"electrons_per_atom": 1.5, "centre_eV": -7.57, "lower_mark_eV": -9.6, "upper_mark_eV": -3.2}, "Sn 5p": {"electrons_per_atom": 2.9, "centre_eV": -2.9, "lower_mark_eV": -6.4, "upper_mark_eV": -0.6}}, "states_at_the_fermi_level_per_eV_per_atom": 0.51, "mean_states_per_eV_per_atom_in_ranges_from_the_fermi_level": {"−1.5 to 0 eV": 0.83, "−0.3 to 0 eV": 0.58, "0 to 0.3 eV": 0.5, "0 to 1.5 eV": 0.38}, "shares_at_the_fermi_level_percent": {"Ru 4d": 43, "Sn 5p": 34, "Ca 3d": 13, "Sn 5s": 3, "the rest": 6}, "states_at_the_fermi_level_per_eV_per_atom_of_its_element": {"Ca 3d": 0.27, "Ru 4d": 0.88, "Sn 5s": 0.033, "Sn 5p": 0.35}}, "structure": {"cell": {"a": 4.309, "b": 10.938, "c": 7.585}, "sites": [["Ca", "4c", 0, 0.0641, 0.25], ["Ru", "4c", 0, 0.7878, 0.25], ["Sn", "8f", 0, 0.3519, 0.0476]], "relaxed_in": "r²SCAN", "starting_structure": "a calculated one from the Alexandria database"}, "ground_state": {"method": "r²SCAN", "program": "our DFT code", "energy_above_hull_meV_per_atom": 14, "magnetic_order": "none"}, "notes_on_the_results": {"notes": ["Within 1.5 eV of the Fermi level the density of states, per eV and atom and averaged over about 0.1 eV, is highest (1.18) at −1.10 eV. It stays above half of that from −2.78 to −0.18 eV, which reaches beyond those 1.5 eV. Within 1.5 eV of the Fermi level it is lowest (0.31) at +1.30 eV."]}, "run_times": {"this_property": ["Our DFT code, r²SCAN single point with density of states, 2 runs (8 atoms, 405 k-points, 2,304-point k-mesh for the density of states): 21 to 28 s each on 16 vCPUs (AMD EPYC).", "Of these, the runs added for the analysis of the shells (methods run: r²SCAN) used 7.5 vCPU-minutes.", "Of these, the runs added for the analysis of the Fermi level (methods run: r²SCAN) used 5.6 vCPU-minutes.", "A calculation may also rest on runs that weren't added for it."]}}